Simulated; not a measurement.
{"step": "cyclo[CH(SiCl)CHCHCHCH]* → (Cp)* + SiCl*", "abbreviations": {"Cp": "cyclopentadienyl, C5H5"}, "face": "CoSi₂(110)", "about": "Part of a network of reactions for the thermal atomic layer deposition of CoSi2 on itself. The slab was cut from the crystal at rev-vdW-DF2's lattice (a = 5.349 Å), and is 7.6 Å thick, with its lowest 60% of atoms held and Co and Si outermost. In rev-vdW-DF2 its surface energy is 16% above that of the lowest face that was tried, (111), at chemical potentials midway between those of the film's equilibria with its two neighbouring solids. In rev-vdW-DF2's tests of this slab with Cl, CO and an adatom, a finer k-mesh than the energies' moved an energy of adsorption by up to 0.03 eV (1.8%), a wider cell (where the site was the same) by 0.02 eV (1.3%), and more held layers by 0.03 eV (1.8%), where the percentages are of those energies' mean size.", "method": "Plane-wave PAW DFT in our DFT code. rev-vdW-DF2 made the structures and vibrations, from starts that learned potentials proposed, and r²SCAN+rVV10, optB88-vdW and RPBE are single points on those structures. optB88-vdW is close kin to rev-vdW-DF2, so their agreement shows little, and RPBE has no dispersion, so it binds large fragments too weakly. A star marks what is adsorbed. Each fragment is alone in its cell on a clean face, where a film that grows is crowded and rough. Energies are electronic, with no zero-point energy unless they say so. The slab is Co30Si60, with its lowest 54 atoms held, in a cell of 1.21 nm² by 25 Å, with a dipole correction. Its k-mesh is 2×2 shifted for structures and 3×3 shifted for energies, which are extrapolated from a Gaussian smearing of 0.2 eV. Each energy had a search for lower electronic states. rev-vdW-DF2's also tested for a magnet, and the other methods have spin only where it found one. Wavenumbers are with the slab held still, so by the reduced mass the stretch of a bond to one of its atoms is too low, by up to about half where that atom is much the lighter. Reactants and products are each at their lowest found, and apart, from runs that aren't among those timed here. Atoms count as bonded within 1.22 times the sum of their covalent radii plus 0.1 Å, and hollows of different stacking aren't told apart.", "search": "The learned potential PET-MAD began 18 scans and 40 guesses with the bonds half made, and refined the lowest, which it also tried at 24 other places. Another learned potential climbed from 32 copies of the lowest tops. DFT tried 2 of the lowest paths, and a lower one may exist. Moves between sites and conformers are taken to be faster than the step. One calculator jumped between all these structures, which is the likely cause of any warning on its trajectory's energy.", "known_errors": ["Against 15 barriers of small molecules on Ru, Rh, Ir and NiAl, derived from measurements (three are those of functionals that match molecular beams, one of them RPBE), the mean absolute error was 0.41 eV (46% of the mean size) in rev-vdW-DF2, 0.50 (55%) in r²SCAN+rVV10, 0.35 (39%) in optB88-vdW and 0.16 (18%) in RPBE. On average rev-vdW-DF2 put the 7 from the gas 0.56 eV (77%) too low, the 5 splittings on the surface 0.29 eV (31%) too low and the 3 recombinations 0.28 eV (22%) too high. In rev-vdW-DF2, 29 differences between them of over 0.2 eV (0.87 on average) were 58% off, and 86% had the right sign. So rev-vdW-DF2 missed our pass mark (0.2 eV and 25%, with differences under 50% off and 85% right in sign). RPBE met it. Trends between faces are barely tested. No measured case had a halogen, a precursor or a large ligand, or was on Mo or a silicide.", "A random 162 steps were searched again on PET-MAD alone, about three times as hard and from another seed. In rev-vdW-DF2 its top was over 0.1 eV lower (about 14% of a typical barrier) in 24, and that much higher in 11. Only 10 of the lower ones were converged saddles that lead to the products, and those were at most 0.5 eV lower.", "As a test of the program alone, VASP made r²SCAN+rVV10 single points on the same structures for 1099 steps of smaller fragments without spin. Its barriers differed from our DFT code's by a mean 0.004 eV (0.6% of their mean size), and by at most 0.03."], "outcome": "The top is a saddle that was converged on DFT's forces, with a negative curvature along its mode. DFT relaxations from its two sides gave the structures before and after it. Those could stop at 0.05 eV/Å, so either may be a shelf and no true minimum.", "top_above_the_reactants_eV": {"rev-vdW-DF2": 0.75, "r²SCAN+rVV10": 0.82, "optB88-vdW": 0.75, "RPBE": 0.66, "range": "0.16 eV, 21% of their mean size (0.07 eV without RPBE)"}, "reaction_energy_eV": {"rev-vdW-DF2": -0.34, "r²SCAN+rVV10": -0.48, "optB88-vdW": -0.24, "RPBE": -0.5, "range": "0.26 eV, 67% of their mean size (0.24 eV without RPBE)", "signs": "agree"}, "rates": {"about": "By transition-state theory, at kT/h over the highest in free energy of the top and the two sides, with no tunnelling, diffusion or count of equivalent paths. Where two fragments meet, a constant is per site, and is to be multiplied by both coverages. The adsorbate's atoms vibrate harmonically on a rigid slab, with imaginary modes and those under 50 cm⁻¹ raised to that, which understates the entropy of what is loosely bound.", "°C": [200, 300, 400], "forward": {"rev-vdW-DF2_zero_point_change_to_the_top_eV": -0.05, "rev-vdW-DF2_prefactor_over_the_top_at_300_°C_per_s": "6.2e+13", "log10_rate_constant_per_s": {"rev-vdW-DF2": [6.3, 7.7, 8.7], "r²SCAN+rVV10": [5.4, 7.0, 8.1], "optB88-vdW": [6.2, 7.6, 8.6], "RPBE": [7.2, 8.4, 9.3], "range": [1.8, 1.4, 1.2], "range_without_RPBE": [0.9, 0.7, 0.6]}}, "backward": {"rev-vdW-DF2_zero_point_change_to_the_top_eV": 0.0, "rev-vdW-DF2_prefactor_over_the_top_at_300_°C_per_s": "4.8e+13", "log10_rate_constant_per_s": {"rev-vdW-DF2": [2.1, 4.2, 5.6], "r²SCAN+rVV10": [-0.2, 2.3, 4.0], "optB88-vdW": [3.0, 5.0, 6.3], "RPBE": [1.3, 3.5, 5.1], "range": [3.2, 2.7, 2.3], "range_without_RPBE": [3.2, 2.7, 2.3]}}}, "in_rev-vdW-DF2": {"apart": {"cyclo[CH(SiCl)CHCHCHCH]*": "Si to 1 Co and 2 Si; C to 1 Si (×2); C to 1 Co (×2)", "(Cp)*": "C to 1 Co; C to 1 Si (×3); C to 1 Co and 1 Si", "SiCl*": "Si to 2 Co and 4 Si"}, "along_the_path": {"before": {"eV_against_the_top_on_the_structures_mesh": -0.42, "parting_Si2–C3_Å": 1.94, "bonded": "Si to 1 Co and 1 Si; C to 1 Si; C to 1 Co (×2)"}, "top": {"eV_against_the_top_on_the_structures_mesh": 0.0, "parting_Si2–C3_Å": 2.66, "bonded": "Si to 1 Co and 2 Si; C to 1 Si; C to 1 Co (×2)"}, "after": {"eV_against_the_top_on_the_structures_mesh": -0.99, "parting_Si2–C3_Å": 3.86, "bonded": "Si to 2 Co and 4 Si; C to 1 Si; C to 1 Co (×2)"}}, "at_the_top": {"bonds_to_the_slab_Å": {"Si2–Co(s)": [2.16], "Si2–Si(s)": [2.36, 2.77], "C5–Si(s)": [2.0], "C7–Co(s)": [2.15], "C9–Co(s)": [2.21]}, "own_bonds_Å": {"Cl1–Si2": 2.08, "C3–C5": 1.48, "C5–C7": 1.51, "C7–C9": 1.42, "C3–C11": 1.38, "C9–C11": 1.45}, "bader_charge_e": -0.49, "bader_charges_e": {"Cl1": -0.73, "Si2": 0.85, "C3": -0.1, "C5": -0.51, "C7": -0.15, "C9": -0.1, "C11": -0.04}, "work_function_eV": {"clean": 5.09, "with_it": 4.52}, "d_band_centre_of_the_bonded_atoms_when_clean_eV": -1.17, "largest_move_of_a_slab_atom_Å": 0.2, "wavenumbers_cm-1": "119i 54 79 112 118 129 193 207 225 291 311 531 548 609 735 745 774 797 835 879 901 933 965 1023 1043 1072 1215 1233 1333 1345 1462 2999 3044 3108 3117 3128", "structure_Å": "Cl1 0.00 0.00 3.37; Si2 1.07 -0.15 1.59; C3 3.35 -0.71 2.83; H4 3.04 0.22 3.31; C5 4.55 -0.81 1.97; H6 5.41 -0.18 2.23; C7 4.77 -2.30 1.83; H8 5.79 -2.69 1.80; C9 3.65 -2.96 2.39; H10 3.61 -4.02 2.65; C11 2.82 -1.96 3.04; H12 1.94 -2.19 3.64; Co(s) 2.17 0.69 -0.07; Si(s) 0.26 1.99 0.05; Si(s) 1.68 -1.77 -0.02; Si(s) 4.05 -0.65 0.04; Co(s) 3.60 -3.02 0.18"}}, "run_times": ["a search for a fragment's poses with the learned potential PET-MAD (102 atoms): 769 s on 16 vCPUs (Intel Xeon).", "a search for a step's saddles with the learned potential PET-MAD (102 atoms): 1,046 s on 16 vCPUs (AMD EPYC).", "rev-vdW-DF2 search for a saddle and its ends in our DFT code, with the learned potential PET-MAD choosing the steps (102 atoms): 1,565 s on 16 vCPUs (Intel Xeon).", "rev-vdW-DF2 relaxation of a slab in our DFT code (90 atoms): 25 s on 16 vCPUs (AMD EPYC).", "rev-vdW-DF2 single point on a slab in our DFT code, with a search for lower electronic states, 3 runs (90 to 102 atoms): 59 to 470 s each on 16 vCPUs (AMD EPYC, Intel Xeon).", "r²SCAN+rVV10 single point on a slab in our DFT code, with a search for lower electronic states, 2 runs (90 to 102 atoms): 132 to 513 s each on 16 vCPUs (AMD EPYC, Intel Xeon).", "optB88-vdW single point on a slab in our DFT code, with a search for lower electronic states, 2 runs (90 to 102 atoms): 62 to 154 s each on 16 vCPUs (AMD EPYC, Intel Xeon).", "RPBE single point on a slab in our DFT code, with a search for lower electronic states, 2 runs (90 to 102 atoms): 38 to 48 s each on 16 vCPUs (AMD EPYC, Intel Xeon).", "searches for saddles and their ends with a learned potential, and not DFT (102 atoms): 27 s on one shared H100.", "rev-vdW-DF2 force constants of an adsorbate by finite differences in our DFT code, 2 runs (102 atoms): 750 to 3,636 s each on 16 vCPUs (Intel Xeon)."]}